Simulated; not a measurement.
{"formula": "Cu2GaAlSe4", "space_group": "I-4", "property": "electric field gradients and quadrupole couplings", "method": {"name": "r²SCAN", "program": "dft", "known_error": "In our tests on 74 crystals, 83 quadrupole couplings of various elements lay typically 10% from the measured ones, and within 25% four times in five, though small ones can be far off."}, "notes": ["The gradients are for atoms at rest. Vzz is the tensor's principal value of largest size. A coupling is the size of eQVzz/h, for the isotope's tabulated quadrupole moment Q (Stone, IAEA, INDC(NDS)-0833, 2021). A site's number counts its element's sites in the structure's order.", "The remaining notes are on the crystal's structure and ground state.", "r²SCAN puts Cu's and Ag's filled d levels too high, so such a compound's gap is typically 0.6 to 1.1 eV too narrow, and can close."], "caution": "Some of these results are doubtful; see the notes after them.", "values": {"sites": {"Cu1": {"Vzz_1e21_V_per_m2": 0.75, "asymmetry": 0.0, "Vzz_axis": "along c", "isotope": "63Cu", "quadrupole_coupling_size_MHz": 4.02, "highest_NQR_line_MHz": 2.01}, "Cu2": {"Vzz_1e21_V_per_m2": 0.67, "asymmetry": 0.0, "Vzz_axis": "along c", "isotope": "63Cu", "quadrupole_coupling_size_MHz": 3.58, "highest_NQR_line_MHz": 1.79}, "Ga": {"Vzz_1e21_V_per_m2": -0.42, "asymmetry": 0.0, "isotope": "69Ga", "quadrupole_coupling_size_MHz": 1.73, "highest_NQR_line_MHz": 0.866}, "Al": {"Vzz_1e21_V_per_m2": -0.088, "asymmetry": 0.0, "isotope": "27Al", "quadrupole_coupling_size_MHz": 0.312, "highest_NQR_line_MHz": 0.094}, "Se": {"Vzz_1e21_V_per_m2": 14.1, "asymmetry": 0.95}}}, "structure": {"cell": {"a": 5.603, "c": 11.067}, "sites": [["Cu", "2a", 0, 0, 0], ["Cu", "2c", 0, 0.5, 0.25], ["Ga", "2b", 0, 0, 0.5], ["Al", "2d", 0, 0.5, 0.75], ["Se", "8g", 0.2483, 0.2494, 0.8741]], "relaxed_in": "r²SCAN", "starting_structure": "a calculated one from the Materials Project"}, "ground_state": {"method": "r²SCAN", "program": "dft", "energy_above_hull_meV_per_atom": 1, "magnetic_order": "none"}, "notes_on_the_results": {"notes": ["By Löwdin's projections, Cu1's d orbitals hold 9.84 electrons, and dxy + dx²−y² − (dxz + dyz)/2 − dz² is +0.01, with z along the axis of Vzz; Cu2's d orbitals hold 9.84 electrons, and dxy + dx²−y² − (dxz + dyz)/2 − dz² is 0.00, with z along the axis of Vzz. These counts move charge from anions to cations, so they compare only between sites with like neighbours, and to about 0.03 electron. A positive imbalance makes Vzz more positive, but uneven p orbitals, which aren't counted, often outweigh it.", "Where the asymmetry is near 1, Vzz's sign and axis say little."]}, "run_times": {"this_property": ["r²SCAN single point with electric field gradients (8 atoms, 245 k-points): 31 s on 4 vCPUs (Intel Xeon).", "r²SCAN single point (8 atoms, 245 k-points): 34 s on 4 vCPUs (Intel Xeon).", "Together these used 4.3 vCPU-minutes."]}}